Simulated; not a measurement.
{"formula": "GaAlF6", "space_group": "R-3", "property": "point defect", "of": {"defect": "Ti on Al's site"}, "method": {"name": "HSE06 supercell at one k-point, with the atoms held where r²SCAN left them after a search in PBEsol, and corrected for its size", "program": "VASP 6.6.1, with our DFT code for the band gap and the permittivities, and pydefect 0.10.1 for the correction", "known_error": "Twelve levels of V to Ni in five semiconductors, none an oxide or halide, lay 0.2 eV too near the valence band on average and up to 0.75."}, "notes": ["Charges from +1 to −1 were calculated, in a supercell of 64 atoms whose images lie 9.8 Å apart. There, at one mean-value k-point, away from Γ, VASP relaxed ten defect structures with PBEsol, and then, with r²SCAN, the best at each charge that the defect held. A relaxation stops, often at its first step in the second functional, once it is predicted to gain under 4 meV more in the first or 8 meV in the second, and that gain is counted. One that runs out of steps may have up to 50 meV left. The size correction (after Kumagai and Oba) uses a static permittivity of 5.2 to 5.7 by axis.", "Where Ti has a partly filled d or f shell, its levels are less sure, since its structures and spins come from semilocal functionals, and a hybrid too can misplace such a shell.", "Each charge's spin was chosen at a k-point that splits degenerate levels, and in PBEsol unless another came close there, so a higher one may be the true one. Only the nearest neighbours are listed, so longer bonds may be left out.", "The remaining notes are on the crystal's structure and ground state.", "The gap of a halide in r²SCAN is typically 25 to 35% too narrow, by our tests."], "caution": "Some of these results are doubtful; see the notes after them.", "structure": {"cell": {"a": 4.903, "c": 12.792}, "sites": [["Ga", "3a", 0, 0, 0], ["Al", "3b", 0, 0, 0.5], ["F", "18f", 0.0082, 0.3986, 0.2481]], "relaxed_in": "r²SCAN", "starting_structure": "a calculated one from the Alexandria database"}, "values": {"host_band_gap_eV": 8.92, "stable_charges": [1, 0, -1], "transition_levels": [{"charges": "+1/0", "above_valence_band_eV": 5.12, "below_conduction_band_eV": 3.8}, {"charges": "0/-1", "above_valence_band_eV": 8.6, "below_conduction_band_eV": 0.32}]}, "ground_state": {"method": "r²SCAN", "program": "our DFT code", "energy_above_hull_meV_per_atom": 4, "magnetic_order": "none"}, "notes_on_the_results": {"notes": ["VASP then ran HSE06 on three of the defect's structures and on the perfect cell, with the atoms held. Those are the states that were stable in r²SCAN or might become so, with any other spin that lay lowest in PBEsol but that neither of the two could hold, and the hybrid hasn't tested any other charge. The valence-band top is the perfect cell's highest level, moved by r²SCAN's step from its k-point to the true top, and the gap of 8.9 eV is HSE06's by our DFT code.", "As the Fermi level rises through the gap, the defect's charge goes from +1 to 0, then −1. (+1/0) lies 5.12 eV above the valence-band top and 3.80 eV below the conduction-band bottom. (0/−1) lies 8.60 eV above the valence-band top and 0.32 eV below the conduction-band bottom.", "Counting from the valence-band top, the study from r²SCAN's energies, in the same gap, has (+1/0) at 5.61 eV; (0/−1) at 8.62 eV.", "At a charge of +1, it has 6 F at 1.87 Å, where Al had 6 F at 1.81 Å. At a charge of 0, with one unpaired electron and 98% of the atoms' spin on one Ti, it has 6 F at 1.94 to 1.98 Å, where Al had 6 F at 1.81 Å. At a charge of −1, with two unpaired electrons and 96% of the atoms' spin on one Ti, it has 6 F at 2.04 Å, where Al had 6 F at 1.81 Å.", "In the study in r²SCAN, the last electron at a charge of −1 is bound hardly more deeply, if at all, than one that traps itself in the perfect crystal, which gains 0.82 eV with its self-interaction avoided. So it may belong or pass to the host, and that charge may not be stable. HSE06 often makes so wide a gap too narrow, by a few tenths of an eV or, in the widest, by over 2 eV, so levels may lie further from one edge or both than is given, and one just inside the true gap may be missed."]}, "run_times": {"this_property": ["Our DFT code, r²SCAN single point (8 atoms, 100 k-points): 5 s on 4 vCPUs (AMD EPYC).", "Our DFT code, HSE06 single point with band energies (8 atoms, 4×4×4 k-mesh, bands at 1 k-point): 15 s on 16 vCPUs (AMD EPYC).", "Our DFT code, r²SCAN single point with band energies (8 atoms, 6×6×6 k-mesh, bands at 4 k-points): 6 s on 4 vCPUs (AMD EPYC).", "Our DFT code, r²SCAN DFPT Γ-point phonons, permittivity and Born charges with their ground state (8 atoms, 100 k-points, further k-points of its own for the field's response): 11 s on 16 vCPUs (AMD EPYC).", "pydefect, finite-size charge corrections, 12 runs: 1 to 3 s each on 4 vCPUs, summing to 24 s.", "Its runs, timed or not, include those on the perfect crystal, and the semilocal search for the defect's structures."]}}